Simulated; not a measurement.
{"film": "amorphous In–Ga–Zn oxide (In:Ga:Zn = 10:1:1)", "defect": "one added H", "method": "Plane-wave PAW DFT in VASP 6.6.1, with the potentials In_d, Ga_d_GW, Zn, O and H, at 450 eV, in a periodic amorphous cell of about 72 metal atoms, made self-consistent at the one k-point (¼, ¼, ¼). Each run begins with a rough one in PBEsol, which in a charged cell gives a BRMIX warning, as it starts from neutral atoms. Every run is a single point at a structure that r²SCAN relaxed in our DFT code, in a cell that a learned potential had quenched. A defect's structure is a minimum from a search about one site. It needn't be the lowest there, nor its charge the stable one. The cell has one defect for about 100 O, and a uniform background cancels any charge. Its O are matched to the perfect film's by the least movement, which also names any vacant site, and a distance from the defect is from the nearest of that site and its H. r²SCAN and LAK are meta-GGAs, and HSE06 is a screened hybrid. A shift is a core electron's binding energy, as XPS sees it, less its element's mean in the perfect cell. An initial-state shift has no hole, and is that of the depth of r²SCAN's 1s level, for the metals too. A shift with the hole comes from the cost in total energy of taking an electron from one atom's O 1s, In 3d, Ga 2p or Zn 2p shell and out of the cell, while the valence electrons relax, without spin, and the atoms and the other core electrons are held. That cost less the 1s level's depth is set against its mean over eight O, or two atoms of that metal, drawn at random from the perfect cell, and the difference is added to the initial-state shift. A defect's cell is aligned with the perfect one on the levels of the half of the atoms that lie furthest from the defect. The atoms described are any hydroxyl's O, the nearest metal to any H on metal and, where electrons are trapped, the nearby metal or pair of metals whose spheres gain most s electrons in r²SCAN. Beside an H, those must also match the metals that hold the electrons in our DFT code. If that leaves no O or no metal, the most changed one is added, which is that within 4 Å whose 1s level the defect moves most, up or down. In, Ga and Zn count as bonded to O within 2.65, 2.35 and 2.5 Å, and to H within 2.45, 2.2 and 2.25, and H to O within 1.3.", "film's_making": "The film is modelled by 7 cubic, periodic and stoichiometric cells of 177 atoms, with no surface and no hydrogen of their own. A learned potential cooled each from a melt, at 30 K/ps from 1,900 to 700 K, at no pressure. Most compositions were cooled more slowly, but those like this one then tend to crystallise. 1 more of this film's cells was dropped for beginning to crystallise. r²SCAN relaxed the cells to zero pressure, though a cube keeps a shear stress of about 1 GPa, and aged them: it put a vacancy (neutral, and +2) or a proton at each O, or a hydride beside each metal atom, relaxed, undid that and relaxed again, and kept any form that was over 0.04 eV lower with no O–O or metal–metal bond. A wider search can still find lower ones. A sputtered or ALD film isn't made so, and its structure may differ.", "known_errors": "An initial-state shift can have the wrong sign beside a defect: in our first 450 or so defects, r²SCAN's hole added 0.4 to 1.0 eV at a hydroxyl, and took 0.3 to 1.0 eV from a metal with trapped electrons, 0.2 ± 0.1 from a hydride's metal and 0.1 ± 0.2 from an O beside a vacancy. Beside a charged defect that was alone, with no free carriers, the shifts would be roughly 0.2 eV higher for each positive charge and lower for each negative one, which can be 100% of them, and that isn't added. The few drawn atoms leave the zero of the shifts with a hole unsure by about 0.04 eV, or 8% of a shift of 0.5 eV. In five defects' cells, a cutoff of 600 eV or four k-points moved r²SCAN's shifts by at most 0.01 eV, or 2% of their mean size. Between gases, such shifts were within about 5% of those of PySCF with all electrons, though each metal had only two or three gases. No larger cell was tried, and no second code has repeated a film.", "lab_check": "Against hydroxyls' measured O 1s shifts in eight crystalline hydroxides and oxyhydroxides, r²SCAN's were 14% (0.16 eV) off on average, mostly too small, which passes our bar of 25%. LAK's and HSE06's were 12% off. In amorphous InGaZnO₄, ZnGa₂O₄ and ZnAl₂O₄, seven separations of O 1s from a metal's line, less the same in that metal's own oxide, were 92% (0.23 eV) off in r²SCAN, which misses that bar, though the sources themselves scatter by 0.1 to 0.3 eV. The shifts of metal–metal bonds in GaSe and InSe had the right sign and were 33% too small, but are too few for a test. No shift at a vacancy or a hydride was checked.", "series": "XPS shifts: added H atoms in amorphous In–Ga–Zn oxide (In:Ga:Zn = 10:1:1)", "cell": {"name": "cell 2, site 141", "atoms_with_no_defect": "In60 Ga6 Zn6 O105", "side_Å": 13.31, "film's_density_g/cm³": 6.57}, "charge": "+1", "hydrogen_is": "a hydroxyl", "atoms_within_4_Å_of_the_defect_or_described_below,_by_their_numbers_in_this_cell,_xyz_in_Å": "H 177: 0.00 0.00 0.00; O 97: 0.32 0.86 -0.36; O 149: -1.15 -1.41 0.27; In 41: -0.01 0.65 -2.50; In 51: -0.52 2.39 0.95; O 136: 1.96 -0.65 1.86; In 20: -2.96 -0.10 0.00; O 171: 0.20 -1.40 -2.71; In 3: 0.87 -2.53 1.51; O 104: -2.46 1.90 0.40; In 9: -1.36 -2.34 -1.68; O 141: 1.49 -2.79 -0.43; Ga 65: 0.75 0.02 3.11; O 110: -0.24 1.49 2.82; O 148: -2.12 0.74 -2.34; O 125: -0.30 -1.56 3.13; In 8: 2.23 -1.98 -2.18; In 15: 3.65 0.06 0.75; In 18: -2.11 -2.42 1.91; O 98: 1.24 3.47 0.64; O 89: 0.70 2.57 -2.64; O 112: 3.53 1.44 -0.82; O 137: 2.49 -0.02 -3.06", "about_this_form": ["The film doesn't go back once this defect is undone, so its changes include a lasting rearrangement."], "atoms": [{"line": "O 1s of atom 97", "is": "a hydroxyl's O", "neighbours_(and_how_many_O_each_metal_has)": "In at 2.18 Å (5 O), In at 2.19 Å (5 O); H at 0.982 Å", "from_the_defect_Å": 0.98, "in_the_perfect_film": "In at 2.17 Å (6 O), In at 2.18 Å (5 O), In at 2.33 Å (7 O), In at 2.59 Å (6 O)", "moved_from_there_Å": 0.66, "initial-state_shift_in_r²SCAN_eV": 0.33, "of_which_the_change_from_the_perfect_film_eV": 0.59, "shift_with_the_hole_eV": {"r²SCAN": 1.1, "LAK": 1.26, "HSE06": 1.1}}, {"line": "In 3d of atom 15", "is": "the most changed metal within 4 Å", "neighbours": "O at 2.08, 2.10, 2.13, 2.14 and 2.42 Å; nearest metal In at 3.16 Å", "from_the_defect_Å": 3.72, "in_the_perfect_film": "O at 2.10, 2.11, 2.18, 2.19, 2.38 and 2.59 Å; nearest metal In at 3.34 Å", "moved_from_there_Å": 0.69, "initial-state_shift_in_r²SCAN_eV": 0.67, "of_which_the_change_from_the_perfect_film_eV": 0.4, "shift_with_the_hole_eV": {"r²SCAN": 0.57, "LAK": 0.59, "HSE06": 0.62}}], "other_atoms_within_4_Å": {"columns": "the atom (and its neighbours), its distance from the defect in Å, its initial-state shift in r²SCAN, and the change in that from the perfect film, in eV", "rows": ["O 149 (In4) 1.83 0.04 -0.10", "In 41 (5 O, was 6 O) 2.59 -0.02 -0.04", "In 51 (5 O) 2.62 -0.20 -0.16", "O 136 (In2Ga) 2.78 0.37 0.20", "In 20 (6 O) 2.96 -0.24 -0.21", "O 171 (In3, was In3Zn) 3.06 -0.03 -0.28", "In 3 (6 O) 3.07 0.05 -0.23", "O 104 (In3Zn) 3.13 -0.10 -0.33", "In 9 (5 O) 3.18 -0.02 -0.04", "O 141 (In3) 3.19 -0.39 -0.15", "Ga 65 (4 O) 3.20 0.03 0.15", "O 110 (In2Ga) 3.20 -0.04 -0.04", "O 148 (In4) 3.25 0.09 0.24", "O 125 (In3Ga) 3.51 0.52 0.31", "In 8 (5 O) 3.69 0.02 -0.02", "In 18 (6 O) 3.73 -0.16 0.07", "O 98 (In4) 3.74 0.66 0.41", "O 89 (In3Ga) 3.75 0.18 0.29", "O 112 (In4) 3.90 0.37 0.21", "O 137 (In3, was In4) 3.95 -0.10 -0.12"]}, "initial-state_shifts_in_r²SCAN_of_the_cell's_104_O_other_than_a_hydroxyl's": {"mean_change_from_the_perfect_film_of_the_12_within_4_Å_eV": 0.05, "greatest_eV": {"here": 0.98, "at_the_same_sites_in_the_perfect_film": 1.03}, "number_over_+0.8_eV": {"here": 2, "at_the_same_sites_in_the_perfect_film": 2}}, "rough_addition_to_the_shifts_beside_the_defect_if_it_were_alone,_with_no_background_or_free_carriers,_as_a_point_charge_in_the_film's_calculated_static_permittivity_eV": 0.17, "mean_seconds_for_one_hole_on_16_vCPUs,_with_the_last_two_starting_from_r²SCAN's_orbitals": {"the start in PBEsol": 220, "r²SCAN": 327, "LAK": 489, "HSE06": 2244}, "run_times": ["r²SCAN ground state, with core levels and field gradients, in VASP, 2 runs (177 to 178 atoms): 630 to 729 s each on 16 vCPUs (AMD EPYC, Intel Xeon).", "single points with a core hole in r²SCAN, then LAK, then HSE06, in VASP, 2 runs (178 atoms): 2,947 to 3,618 s each on 16 vCPUs (AMD EPYC, Intel Xeon).", "LAK ground state, with core levels and field gradients, in VASP (178 atoms): 1,179 s on 16 vCPUs (AMD EPYC).", "HSE06 ground state, with core levels and field gradients, in VASP (178 atoms): 3,290 s on 16 vCPUs (AMD EPYC)."]}